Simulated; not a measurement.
{"formula": "Y4RuBi", "space_group": "C2/c", "property": "plasma frequency and Fermi velocity", "method": {"name": "r²SCAN", "program": "The DFT code and BoltzTraP2 26.3.1", "known_error": "In our tests on 28 metals, its plasma frequencies missed the measured ones by 13% in the median and were mostly too high, most of all in the magnets Fe and FeSn, at 1.7 and 2.6 times the measured."}, "notes": ["BoltzTraP2 interpolated the bands from 3784 irreducible k-points. The sums over the Fermi surface are at 300 K, without spin–orbit coupling. The plasma frequency is Drude's, unscreened. All electrons are taken to have one mean free path λ, which isn't calculated. Correlations that make electrons heavier are left out.", "These are the figures of the magnetic order that is given, and can change much with that order."], "caution": "The crystal's structure or ground state is in some doubt; see the notes after the results.", "values": {"plasma_frequency_eV": 1.73, "rms_fermi_velocity_1e5_m_per_s": 2.06, "resistivity_times_mean_free_path_1e-16_ohm_m2": 36.7, "lowest_plasma_frequency_eV": 1.11, "highest_plasma_frequency_eV": 2.23, "resistivity_times_mean_free_path_along_best_axis_1e-16_ohm_m2": 23.2, "resistivity_times_mean_free_path_along_worst_axis_1e-16_ohm_m2": 78.2, "spin_polarisation_of_current_percent": -14}, "structure": {"cell": {"a": 9.063, "b": 13.478, "c": 6.239, "beta": 115.37}, "sites": [["Y", "8f", 0.109, 0.1689, 0.0698], ["Y", "8f", 0.2256, 0.4306, 0.3414], ["Ru", "4e", 0, 0.0002, 0.25], ["Bi", "4e", 0, 0.627, 0.25]], "relaxed_in": "r²SCAN", "starting_structure": "a calculated one from the Alexandria database"}, "ground_state": {"method": "r²SCAN", "program": "dft", "energy_above_hull_meV_per_atom": 50, "magnetic_order": "ferromagnetic", "kind_of_order_is_decided_in_this_method": false}, "notes_on_the_results": {"notes": ["The plasma frequency is 2.23 eV at 14° from [10−1], 1.68 at 9° from [101] and 1.11 along b, with a root mean square of 1.73.", "The resistivity times λ is 23.2 × 10⁻¹⁶ Ω m² at 15° from [10−1], 38.5 at 8° from [101] and 78.2 along b, with a harmonic mean of 36.7.", "The mean plasma frequency is 1.14 eV for the majority spin and 1.31 eV for the minority spin, which add in squares. In these sums the two spins have 0.40 and 0.38 states per eV and atom, with root-mean-square velocities of 1.87 and 2.24 × 10⁵ m/s. With one relaxation time, the current's spin polarisation is 14%, in favour of the minority spin.", "The remaining notes are on the crystal's structure and ground state.", "The magnetic order is undecided, since no order with opposed spins was tried. DFT often gives a metal weak moments that the real one lacks, so this one's may not be real."]}, "run_times": {"this_property": ["r²SCAN single point with band energies, 15 runs (12 atoms, 288 k-points, spin-polarised): from 92 s (bands at 191 k-points) to 2.7 min (bands at 631 k-points) on 16 vCPUs (AMD EPYC), summing to 32 min.", "BoltzTraP2, band interpolation and Boltzmann transport, 4 runs (12 atoms): from 4 s (15 bands, 74 irreducible k-points) to 17 s (16 bands, 1,433 irreducible k-points) on 4 vCPUs (AMD EPYC), summing to 33 s.", "BoltzTraP2, band interpolation and Boltzmann transport (12 atoms, 16 bands, 3,784 irreducible k-points): 52 s on 32 vCPUs (AMD EPYC).", "Together these used 9.0 vCPU-hours."]}}